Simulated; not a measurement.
{"title": "Diffusion of K through NiAl, by Ni vacancies", "series": ["Guests in NiAl, on the Ni site", "K in intermetallic compounds, on a host atom's site"], "method": "Plane-wave PAW DFT in our DFT code, in a neutral periodic cell of the ideal crystal, of fixed size, at 0 K, with no zero-point energy or spin–orbit coupling. The learned potential PET-OMat-S 1.0 proposed starting structures, and gives none of the values. r²SCAN relaxed them with quicker settings: a 2×2×2 k-mesh, a smearing of 0.2 eV, coarser grids, larger cores for a host's late metals, and plane waves that fade out around 390 eV. r²SCAN's energies are single points at those structures, on a 6×6×6 mesh (interpolated from a coarser one) with that cutoff at 510 eV and a search for lower electronic and magnetic states, and are extrapolated from a smearing of 0.1 eV to none. PBEsol, RPBE and optB86b-vdW gave single points on the coarse mesh, with spin only where r²SCAN has moments and with those structures stretched to each one's own lattice, and take r²SCAN's correction for the mesh.", "search": "The potential found 6 forms and tried 44 paths between them. r²SCAN then made 7 relaxations, screened the saddles that could matter by single points, and made 4 climbing-image elastic bands, from bent starts. No saddle's vibrations were calculated. The search allows one vacancy, within 5.2 Å of the guest, and at most one host atom on a wrong site, so it leaves out clusters of vacancies. This is diffusion through the perfect lattice, while in a real film grain boundaries are often much faster.", "definitions": "The migration barrier is the highest saddle of the lowest path found on which the guest can travel without end, over the defect's lowest form. The pair has to travel as a whole, so the vacancy must also get round the guest, or leave it and come back. A binding energy is positive where the two attract. The activation energies are the highest saddle over the lone guest on its site, with and without the cost of making the vacancy, and hold at low temperature while few guests are paired. But where a vacancy costs less than the binding energy, most guests on these sites are paired in equilibrium, so the one with equilibrium vacancies counts from the pair, and equals the migration barrier. Clusters aren't allowed for. A guest that prefers another sort of site has to pay that difference too. A removed host atom goes to a reservoir at either of two limits. Each is where the host meets that pure element (face-centred cubic Ni; face-centred cubic Al) or, if that comes first, where the other element's vacancies cost nothing. Each method has its own limits, which are named as in r²SCAN. These are outer bounds, which ignore antisites, the host's other compounds and any that the guest would form. A relaxation volume is by how much the defect would swell a free crystal, and directions are on the conventional cell's three axes.", "known_errors": "Against measurements, the main method's activation energies with equilibrium vacancies, taken at a pure element's chemical potential or midway between the two and not at these records' narrower limits, were 51% off on average (2.25 eV, and at worst 101% too high, for Mo in MoSi₂) for 10 cases in TiC, ZrC, NbC, NiAl, MoSi₂, TiSi₂, CoSi₂ and TiN, and 9 were too high. That misses our mark for the values. The other functionals erred alike. The cell's size and the search's limits explain a part. The rest, which wasn't tested, is probably that real samples are off stoichiometry, and diffuse by clusters of defects or along boundaries. So diffusion in a real film may be many decades faster. The barrier wasn't checked apart from the other terms. In tests, a final mesh 1.6 times as dense moved 9 barriers by 0.01 eV on average (0.4% of their size, and 0.03 eV at most), and 21 vacancies' formation energies by 0.03 eV on average (1.4% of their size, and 0.13 eV at most). Cells of twice the size moved 14 barriers by 0.09 eV on average (3.0% of their size, and 0.39 eV at most), and 12 vacancies' formation energies by 0.07 eV on average (2.3% of their size, and 0.29 eV at most). VASP in our DFT code's place moved 7 barriers by 0.01 eV on average (0.3% of their size, and 0.02 eV at most), and 4 vacancies' formation energies by 0.01 eV on average (0.3% of their size, and 0.02 eV at most). The search can miss a lower path or form. Of 53 routes that a test searched again, twice as hard and with other potentials, 4 ended with a saddle or a resting form over 0.1 eV lower, and 2 with one that much higher, by up to 23% of the barrier. Binding energies are less sure in proportion. The denser mesh moved 7 of them by 0.03 eV on average (9% of their size, and 0.06 eV at most), and the larger cells moved 10 by 0.04 eV (10%, and 0.14 eV at most).", "doubts": ["Some of these results are doubtful; see the notes after them."], "host": {"name": "NiAl", "structure": "CsCl type", "space_group": "Pm-3m (221)", "r²SCAN lattice constants, Å": [2.864, 2.864, 2.864], "r²SCAN bulk modulus, GPa": 176, "supercell": "108 sites, at least 12.15 Å from their images", "formation energy, eV per atom": {"r²SCAN": -0.67, "PBEsol": -0.67, "RPBE": -0.64, "optB86b-vdW": -0.66}, "r²SCAN mean Bader charges, e": {"Ni": -1.94, "Al": 1.94}, "r²SCAN chemical potentials, in eV from the pure elements'": {"Ni-rich": {"Ni": 0.0, "Al": -1.35}, "Al-rich (where Ni vacancies cost nothing)": {"Ni": -1.06, "Al": -0.29}}}, "values": {"migration barrier, eV": {"r²SCAN": 2.85, "PBEsol": 2.73, "RPBE": 2.46, "optB86b-vdW": 2.56}, "vacancy's formation energy, eV": {"against pure Ni": {"r²SCAN": 1.06, "PBEsol": 1.12, "RPBE": 1.04, "optB86b-vdW": 1.06}, "Ni-rich": {"r²SCAN": 1.06, "PBEsol": 1.12, "RPBE": 1.04, "optB86b-vdW": 1.06}, "Al-rich (where Ni vacancies cost nothing)": {"r²SCAN": 0.0, "PBEsol": 0.0, "RPBE": 0.0, "optB86b-vdW": 0.0}}, "activation energy with equilibrium vacancies, eV": {"Ni-rich": {"r²SCAN": 3.65, "PBEsol": 3.61, "RPBE": 3.24, "optB86b-vdW": 3.37}, "Al-rich (where Ni vacancies cost nothing)": {"r²SCAN": 2.85, "PBEsol": 2.73, "RPBE": 2.46, "optB86b-vdW": 2.56}}, "binding energy of the lowest pair, eV": {"r²SCAN": 0.26, "PBEsol": 0.24, "RPBE": 0.26, "optB86b-vdW": 0.25}, "activation energy at a fixed concentration of vacancies, eV": {"r²SCAN": 2.59, "PBEsol": 2.49, "RPBE": 2.2, "optB86b-vdW": 2.31}, "r²SCAN binding energy of a pair 4.96 Å apart, eV": 0.26, "the path's highest hop that moves the guest": {"in which": "the guest moves 1.37 Å", "its top over the lowest pair, eV": {"r²SCAN": 0.21, "PBEsol": 0.29, "RPBE": 0.18, "optB86b-vdW": 0.24}}, "directions": "That barrier is for travel in all three dimensions.", "agreement": "r²SCAN, PBEsol, RPBE and optB86b-vdW put the migration barrier from 2.46 to 2.85 eV, a spread of 14% of r²SCAN's value."}, "rates": {"about": "Each is log₁₀ of a rate in s⁻¹, as ν exp(−E/kT) with that functional's energy. ν is 5.2 THz, the frequency in a sine-shaped well of the limiting hop's r²SCAN height, length and mass. That leaves out the entropy and the number of equivalent hops, which can add two or more decades, and an error of 0.1 eV is 0.75 decades at 400 °C.", "one pair's passages over the highest saddle": {"100 °C": {"r²SCAN": -25.8, "PBEsol": -24.2, "RPBE": -20.5, "optB86b-vdW": -21.9}, "400 °C": {"r²SCAN": -8.6, "PBEsol": -7.7, "RPBE": -5.7, "optB86b-vdW": -6.4}, "800 °C": {"r²SCAN": -0.7, "PBEsol": -0.1, "RPBE": 1.2, "optB86b-vdW": 0.7}}}, "the lowest form, in r²SCAN": {"form": "The guest is on a site of Ni, 0.25 Å from its centre. Empty site: Ni (4.7 Å from the guest).", "guest's nearest atoms' distances, Å": {"Al": [2.66, 2.66, 2.66, 2.76, 2.76, 2.76, 2.77, 2.83], "Ni": [2.82, 2.82, 2.82, 3.04, 3.04, 3.04]}, "guest's Bader charge, e": 0.38, "guest's Bader volume, Å³": 13.0, "guest's moment, μB": 0.0, "relaxation volume, Å³": 15.9, "atoms around the guest (x y z from it, Å)": "Al -1.42 1.42 -1.75; Al -1.41 -1.75 1.42; Al 1.75 1.41 1.42; Al 1.69 1.39 -1.68; Al -1.39 -1.69 -1.68; Al 1.69 -1.69 1.39; Al -1.60 1.60 1.60; Ni 0.14 -0.14 2.82; Ni 0.14 2.82 -0.14; Ni -2.82 -0.14 -0.14; Al 1.64 -1.64 -1.63; Ni 0.13 -0.13 -3.03; Ni 3.04 -0.13 -0.13; Ni 0.13 -3.04 -0.13"}, "the highest saddle, in r²SCAN": {"on a hop in which": "an atom of Ni moves 2.92 Å", "that atom's nearest atoms' distances, Å": {"Al": [2.21, 2.22, 2.29, 2.3]}, "guest's nearest atoms' distances, Å": {"Al": [2.61, 2.61, 2.65, 2.65, 2.82, 2.82, 2.83, 2.83], "Ni": [2.93, 2.94, 2.96, 2.97, 2.98, 3.23]}, "guest's Bader charge, e": 0.39, "guest's Bader volume, Å³": 13.3, "guest's moment, μB": 0.0, "relaxation volume, Å³": 23.7, "atoms around the guest (x y z from it, Å)": "Al 1.16 1.66 -1.64; Al 1.15 -1.67 -1.64; Al 1.08 -1.73 1.69; Al 1.12 1.70 1.69; Al -1.88 1.46 -1.50; Al -1.88 -1.48 -1.50; Al -1.87 1.48 1.52; Al -1.87 -1.50 1.52; Ni -0.34 -0.01 -2.91; Ni -0.34 2.92 0.00; Ni -0.35 -2.94 0.00; Ni -0.36 -0.01 2.95; Ni 2.61 -0.04 1.45; Ni -3.23 -0.01 0.01"}, "path": {"about": "Energies here are r²SCAN's with the quicker settings, over form A, which is the lowest with the final ones. These hops can be repeated without end, and each round advances the guest by 2.03 Å along [1 0 -1] on average.", "forms": {"A": {"energy, eV": 0.0, "form": "The guest is on a site of Ni, 0.25 Å from its centre. Empty site: Ni (4.7 Å from the guest)."}, "B": {"energy, eV": 0.07, "form": "The guest is on a site of Ni, 0.01 Å from its centre. Empty site: Ni (4.1 Å from the guest)."}, "C": {"energy, eV": 0.15, "form": "The guest lies off the sites, 0.75 Å from the nearest. Empty sites: Ni (0.7 Å from the guest), Ni (2.1 Å from the guest)."}}, "hops": [{"from": "B", "to": "C", "in which": "an atom of Ni moves 2.92 Å", "top, eV": 2.84}, {"from": "C", "to": "C", "in which": "the guest moves 1.37 Å", "top, eV": 0.21}, {"from": "C", "to": "B", "in which": "an atom of Ni moves 2.92 Å", "top, eV": 2.84}]}, "notes_on_the_results": {"doubts": ["In r²SCAN the guest and a vacancy on the Ni sites still attract by 0.26 eV when 4.96 Å apart. If that comes from the cell's size, that site's solution, binding and activation energies are off by up to as much.", "A host atom's hop limits the path, and atoms can take wrong sites well under its top. Cycles with two host atoms on wrong sites weren't tried, so the barrier is an upper bound."]}, "run_times": ["r²SCAN relaxation of the perfect supercell, in our DFT code (108 atoms): 32 s on 16 vCPUs (AMD EPYC).", "r²SCAN single points at the full cutoff, on the fine mesh with a search for lower electronic states, and on the coarse mesh, in our DFT code, 2 runs (107 to 108 atoms): 1,017 to 1,197 s each on 16 vCPUs (AMD EPYC).", "single points in PBEsol, RPBE, optB86b-vdW, in our DFT code, 2 runs (107 to 108 atoms): 82 to 93 s each on 8 vCPUs (AMD EPYC).", "relaxations of a reference crystal or molecule in each functional, in our DFT code, 8 runs (1 to 2 atoms): 6 to 23 s each on 8 vCPUs (AMD EPYC, Intel Xeon).", "a search for forms and paths with the learned potential PET-OMat-S 1.0, which only proposes structures (107 atoms): 259 s on 8 vCPUs (Intel Xeon).", "a stretch of the search for the lowest path, which is many r²SCAN relaxations and elastic bands, in our DFT code (107 atoms): 73 s on one H100.", "r²SCAN single points at the full cutoff, on the fine mesh with a search for lower electronic states, and on the coarse mesh, in our DFT code, 6 runs (107 to 108 atoms): 44 to 53 s each on one H100.", "single points in PBEsol, RPBE, optB86b-vdW, in our DFT code, 2 runs (107 to 108 atoms): 11 to 25 s each on one H100.", "a search for single sites' forms with the learned potential PET-OMat-S 1.0, which only proposes structures, 2 runs (107 to 108 atoms): 41 to 409 s each on 4 vCPUs (AMD EPYC).", "r²SCAN relaxations of one site, in our DFT code, 2 runs (107 to 108 atoms): 25 to 42 s each on 8 vCPUs (AMD EPYC, AMD EPYC 9755)."]}